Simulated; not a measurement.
{"formula": "Ca2Ag6Ga3", "space_group": "P-62m", "property": "optical response and colour of a metal", "method": {"name": "r²SCAN", "program": "dft", "known_error": "In our tests on 21 metals, its reflectance near 633 nm missed the measured one by 4 percentage points in the median, but by 19 to 28 in copper, TiN and AuAl₂, and in an earlier test by 38 in VN."}, "notes": ["The spectrum is that of independent particles, without local fields or spin–orbit coupling. The free electrons' damping isn't calculated, but taken as 0.1 eV. The transitions between bands are smeared by 0.1 eV, and their lifetimes, which would smooth peaks and dips, are left out.", "A reflectance is a flat surface's at normal incidence, and the colour is that of its mirror reflection in daylight. They and ε are means over polarisations. The film is free-standing and has that mean ε, and the sunlight is AM1.5G. The sphere is far smaller than the wavelength, and a value for a range is a mean over photon energy.", "r²SCAN puts the filled d bands of Ag too high, so any transitions from them begin too low, in a true metal by some tenths of an eV.", "The lowest plasmon is taken as the first energy at which ε₁ rises through zero with an ε₂ under 2, or under 5 if that zero is sharp. The strongest peak of energy loss can lie far higher. Over 8 eV ε₁ often grazes zero, so the plasmon can be many eV wide, and another zero could have counted. Its energy hasn't been tested against measurement."], "values": {"unscreened_plasma_energy_of_free_electrons_eV": 4.59, "least_unscreened_plasma_energy_over_polarisations_eV": 4.36, "polarisation_of_plasmon_and_onset": "along c", "lowest_plasmon_eV": 8.3, "interband_onset_eV": null, "reflectance_percent": {"450 nm": 69, "550 nm": 73, "633 nm": 75, "650 nm": 75}, "permittivity_at_633_nm": {"ε1": -18, "ε2": 16}, "interband_ε2": {"0.5 eV": 95, "0.75 eV": 46, "1 eV": 27, "1.25 eV": 27, "1.5 eV": 28, "2 eV": 15, "3 eV": 4.2, "5 eV": 4.7}, "plasmonic_quality_−ε1/ε2_at_633_nm": 1.1, "colour_CIELAB": {"L*": 89, "a*": -1, "b*": 3, "C*": 4}, "sunlight_absorbed_by_an_opaque_piece_percent": 28, "daylight_through_a_10_nm_film_percent": 29, "width_of_hyperbolic_range_eV": 0.0, "absorption_of_a_small_sphere_in_water_um2_per_um3": {"400 to 700 nm": 23, "700 to 1350 nm": 4.6}, "mean_interband_ε2_from_800_to_2500_nm": 39}, "structure": {"cell": {"a": 7.641, "c": 4.489}, "sites": [["Ca", "2c", "1/3", "2/3", 0], ["Ag", "3f", 0.2122, 0, 0], ["Ag", "3g", 0.7285, 0, 0.5], ["Ga", "3g", 0.3929, 0, 0.5]], "relaxed_in": "r²SCAN", "starting_structure": "a calculated one from the Alexandria database"}, "ground_state": {"method": "r²SCAN", "program": "dft", "energy_above_hull_meV_per_atom": 77, "magnetic_order": "none"}, "notes_on_the_results": {"notes": ["The free electrons' plasma energy is 4.59 eV (4.4 across c and 5.0 along c). The plasmon is given for light polarised along c, where the crystal conducts best. That polarisation's ε₁ first rises through zero at 3.25 eV, but with an ε₂ of 4.4 that is too damped to count as a plasmon. With such a loss a zero counts only if its width is under a fifth of its energy, and this one's width is 0.75 eV. The lowest zero that is sharp, or has little loss, is the plasmon at 8.30 eV.", "Up to 8 eV, the mean ε₂ of the transitions between bands has a local peak of 5.4 at 4.6 eV. For light polarised along c, the ε₂ of the transitions between bands is already over 1 at 0.3 eV, the lowest energy that is looked at, so no onset is given. A clear window, in which it stays under 1 just above the plasmon, is looked for only where the plasmon lies under 5 eV.", "At 633 nm, depending on the polarisation, it reflects 78% across c and 69% along c, a contrast of 9 points.", "Between 0.5 and 5 eV, a small sphere of it in water absorbs with its most prominent peak at 3.54 eV, where its cross-section for each volume is 105 μm² per μm³ and ε is −3.3 + 2.7i for the polarisation that absorbs most. The sphere's plasmon needs ε₁ near −3.5 and a small ε₂.", "From 3.26 eV to 3.67 eV, ε₁ is negative for one polarisation and positive for another. But to count as hyperbolic it has to be larger in size than ε₂ in both, and no such range is 0.05 eV wide. Within that stretch it comes nearest at 3.44 eV, where ε is −3.9 + 2.6i across c and 2.1 + 5.9i along c."]}, "run_times": {"this_property": ["r²SCAN single point with independent-particle optics (11 atoms, 360 k-points, 163 bands, k·p interpolation between the k-points): 3.4 min on 4 vCPUs (Intel Xeon)."]}}